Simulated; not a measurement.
{"formula": "Y2InAl2", "space_group": "P4/mbm", "property": "relaxed structure and formation energy", "method": {"name": "r²SCAN", "program": "dft", "known_error": "On alloys and other crystals with few anions or none in our tests, it missed measured formation enthalpies by 0.05 eV per atom and volumes by 1.5% on average. Its competing phases and elements may have used any of our builds. Put on one zero, their energies agreed within 0.13 meV per atom in nine of ten, but about one magnetic run in fifty ended in another state."}, "notes": ["A learned potential took the relaxation's first steps, and DFT finished it. No distortion of lower symmetry was looked for, except any that an order of spins or orbitals brings, so the crystal may be unstable against one.", "The hull is built from a list of measured and predicted phases of these elements, in the same method. Most of those were relaxed by a learned potential and then loosely by DFT, which in a few left the potential's cell as it was.", "In our tests the cohesive energies of 22 transition metals missed by 0.4 eV per atom on average, and a compound carries its elements' errors in proportion.", "The states at the Fermi level are averaged over about 0.1 eV.", "The formation energy is relative to hcp Y (ferromagnetic in r²SCAN, unlike the real metal; the moments lower that metal by about 40 meV per Y atom), tetragonal In and fcc Al."], "values": {"formation_energy_eV_per_atom": -0.557, "energy_above_hull_meV_per_atom": 40, "cohesive_energy_eV_per_atom": 4.12, "band_gap_eV": 0.0, "states_at_fermi_level_per_eV_per_atom": 0.55, "unenhanced_sommerfeld_coefficient_mJ_per_K2_per_mol_of_atoms": 1.29, "density_g_per_cm3": 4.85, "volume_Å3_per_atom": 23.74, "magnetic_order": "none", "dimensions_of_bonding": 3, "is_polar": false, "nearest_neighbours_Å": {"Al–Al": 2.6, "In–Al": 2.83, "Y–Al": 3.08}, "neighbours": {"Y": "6 Al (2 at 3.08 and 4 at 3.15 Å), 5 Y (1 at 3.46 and 4 at 3.78 Å) and 4 In at 3.52 Å", "In": "4 Al at 2.83 Å and 8 Y at 3.52 Å [cuboctahedron]", "Al": "1 Al at 2.60 Å, 2 In at 2.83 Å and 6 Y (2 at 3.08 and 4 at 3.15 Å)"}, "lowest_mixture_of_other_formulas": [{"formula": "YAl2", "space_group": "Fd-3m", "share_of_atoms": 0.6, "formation_energy_eV_per_atom": -0.581, "structure_is_from": "the Materials Project"}, {"formula": "YIn", "space_group": "Cmcm", "share_of_atoms": 0.4, "formation_energy_eV_per_atom": -0.621, "structure_is_by_analogy": true}], "energy_above_that_mixture_meV_per_atom": 40}, "structure": {"cell": {"a": 7.199, "c": 4.581}, "sites": [["Y", "4g", 0.1701, 0.6701, 0], ["In", "2b", 0, 0, 0.5], ["Al", "4h", 0.3723, 0.8723, 0.5]], "relaxed_in": "r²SCAN", "before_relaxation": {"source": "a calculated one from the Alexandria database", "space_group": "P4/mbm", "cell": {"a": 7.244, "c": 4.554}, "sites": [["Y", "4g", 0.1702, 0.6702, 0], ["In", "2b", 0, 0, 0.5], ["Al", "4h", 0.3725, 0.8725, 0.5]]}}, "notes_on_the_results": {"notes": ["Another structure of this formula, one from Alexandria in space group Cmmm, lies 12 meV per atom below the crystal. That structure has a formation energy of −0.569 eV per atom and 23.1 Å³ per atom, and is listed with 5 atoms in its primitive cell. On its own mesh of k-points, that structure's gap is zero in r²SCAN.", "The YIn in the mixture lies 17 meV per atom below a measured form, which is in space group Pm-3m (COD 1539397).", "No lower state came from starting with parallel or opposed spins."]}, "run_times": {"relaxation_and_ground_state": ["The learned potential PET-MAD, first guess at the structure, which DFT may not use (10 atoms): 13 s on 4 vCPUs (Intel Xeon).", "r²SCAN single point, 10 runs: from 8 s (10 atoms, 128 k-points, light settings) to 23 s (10 atoms, 128 k-points, spin-polarised, light settings) on 4 vCPUs, summing to 2.3 min.", "r²SCAN single point (20 atoms, 64 k-points, spin-polarised, light settings): 9 s on 16 vCPUs (AMD EPYC).", "r²SCAN relaxation, 2 runs (10 atoms): 5 s (160 k-points, 4 steps) and 7 s (350 k-points, 5 steps) on 16 vCPUs (AMD EPYC).", "r²SCAN single point with band energies (10 atoms, 180 k-points, bands at 118 k-points): 6 s on 16 vCPUs (AMD EPYC).", "Together these used 17 vCPU-minutes."]}}